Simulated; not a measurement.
{"formula": "Ba2Ag3BiSb4", "space_group": "P-4m2", "property": "orbital make-up of the electronic states", "method": {"name": "r²SCAN+rVV10, with Löwdin's projections of the states", "program": "our DFT code", "known_error": "In our tests on 61 crystals, our DFT code and VASP agreed within 0.05 eV on a centre and 1 point on a share nine times in ten, but another choice of orbitals often changes a share by 10 to 60% of itself, and typically moves a centre by 0.1 eV, or by 0.3 for an early metal's d and 0.7 for a metal's p."}, "notes": ["Our DFT code projects the states on free atoms' orbitals, made orthogonal by Löwdin's method, and our own script averages over energy, so counts and shares are approximate.", "A shell's centre is the mean energy of the middle 80% of its filled states, over all its element's atoms, and its marks are the means around their 10% and 90% points. Its count includes its share of the bonds, so a formally empty shell has one too.", "Energies are from the Fermi level, and states are counted down to −12 eV, or −17 for Ba 5p, Bi 6s, Bi 6p, Sb 5s and Sb 5p. A shell may have gaps between its marks, so its centre is a mean and needn't be a level. Weight in a distant band can pull a mark far out, and the centre too.", "Densities of states are of both spins, and are converged to about 5%, except beside narrow peaks and in dips. Those at the Fermi level are averaged over about 0.1 eV, so beside a steep edge they take in its tail.", "The rest of the states lies in shells that aren't named, such as most elements' outer s, or in no orbital, as between the atoms. Most metals' empty p shells aren't projected on, so their neighbours' counts and shares take in part of that weight.", "The empty d shell of Ba is projected on for the shares, and not for the counts.", "The d shell of Ba is wide enough to take in part of the neighbours' states, so its weight at the Fermi level can be too high.", "These states are calculated without spin–orbit coupling, which would split Ba 5p, Bi 6p and Sb 5p."], "values": {"filled_shells": {"Ba 5p": {"electrons_per_atom": 6.0, "centre_eV": -14.39, "lower_mark_eV": -14.5, "upper_mark_eV": -14.2}, "Ag 4d": {"electrons_per_atom": 9.8, "centre_eV": -5.12, "lower_mark_eV": -5.7, "upper_mark_eV": -4.0}, "Bi 6s": {"electrons_per_atom": 1.9, "centre_eV": -11.43, "lower_mark_eV": -12.9, "upper_mark_eV": -4.2}, "Bi 6p": {"electrons_per_atom": 3.2, "centre_eV": -4.02, "lower_mark_eV": null, "upper_mark_eV": -1.3}, "Sb 5s": {"electrons_per_atom": 1.8, "centre_eV": -9.42, "lower_mark_eV": -10.9, "upper_mark_eV": -4.4}, "Sb 5p": {"electrons_per_atom": 4.0, "centre_eV": -2.86, "lower_mark_eV": -5.9, "upper_mark_eV": -0.8}}, "states_at_the_fermi_level_per_eV_per_atom": 0.19, "mean_states_per_eV_per_atom_in_ranges_from_the_fermi_level": {"−1.5 to 0 eV": 0.39, "−0.3 to 0 eV": 0.21, "0 to 0.3 eV": 0.19, "0 to 1.5 eV": 0.47}, "shares_at_the_fermi_level_percent": {"Sb 5p": 54, "Bi 6p": 13, "Ba 5d": 12, "Sb 5s": 6, "Ag 4d": 6, "the rest": 9}, "states_at_the_fermi_level_per_eV_per_atom_of_its_element": {"Ba 5d": 0.11, "Ag 4d": 0.039, "Bi 6s": 0.008, "Bi 6p": 0.24, "Sb 5s": 0.031, "Sb 5p": 0.26}}, "structure": {"cell": {"a": 5.137, "c": 11.127}, "sites": [["Ba", "2g", 0, 0.5, 0.267], ["Ag", "1a", 0, 0, 0], ["Ag", "2g", 0, 0.5, 0.6117], ["Bi", "1b", 0.5, 0.5, 0], ["Sb", "1c", 0.5, 0.5, 0.5], ["Sb", "1d", 0, 0, 0.5], ["Sb", "2g", 0, 0.5, 0.8591]], "relaxed_in": "r²SCAN+rVV10", "starting_structure": "a calculated one from the Alexandria database"}, "ground_state": {"method": "r²SCAN+rVV10", "program": "our DFT code", "energy_above_hull_meV_per_atom": 94, "magnetic_order": "none"}, "notes_on_the_results": {"notes": ["Part of Bi 6p lies far down, among the s bands, which pull its lower mark down to −8.8 eV, so that isn't given as a value.", "Within 1.5 eV of the Fermi level the density of states, per eV and atom and averaged over about 0.1 eV, is highest (0.88) at +0.85 eV. Within 1.5 eV of the Fermi level it is lowest (0.18) at +0.15 eV."]}, "run_times": {"this_property": ["Our DFT code, r²SCAN+rVV10 single point with density of states, 2 runs (10 atoms, 196 k-points, 1,014-point k-mesh for the density of states): 53 to 87 s each on 16 vCPUs (Intel Xeon).", "Of these, the runs added for the analysis of the shells (methods run: r²SCAN+rVV10) used 23 vCPU-minutes.", "Of these, the runs added for the analysis of the Fermi level (methods run: r²SCAN+rVV10) used 14 vCPU-minutes.", "A calculation may also rest on runs that weren't added for it."]}}